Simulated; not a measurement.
{"formula": "CrB2", "space_group": "P6/mmm", "property": "sound speeds, the Debye temperature, and rough estimates of the thermal conductivity", "method": {"name": "Christoffel's equation for sound, starting from the crystal as relaxed in rVV10", "program": "VASP 6.6.1", "run_in": "rVV10", "by_quantity": ["Debye temperature, longitudinal speed of sound, transverse speed of sound: rVV10, from the elastic constants"], "in_general": "The elastic constants, from strained cells in the ground state's own method, give the speeds and the Debye temperature. Cahill's model gives the conductivity of a glass, and Slack's formula a rough one for the crystal, with no scattering calculated and the anharmonicity guessed from Poisson's ratio. In our test on 51 measured crystals, with r²SCAN's elastic constants, Slack's was typically off by a factor of 2.6, either way. The ground state's own program gives the stresses. Our own scripts fit the elastic constants to them, and apply the published formulas."}, "structure": {"cell": {"a": 2.955, "c": 3.066}, "sites": [["Cr", "1a", 0, 0, 0], ["B", "2d", "1/3", "2/3", 0.5]], "relaxed_in": "rVV10", "starting_structure": "a measured one from the Crystallography Open Database"}, "values": {"longitudinal_sound_speed_of_a_polycrystal_in_km/s": 9.82, "shear_sound_speed_of_a_polycrystal_in_km/s": 5.96, "Debye_mean_of_the_sound_speeds_in_km/s": 6.55, "highest_sound_speed_in_any_direction_in_km/s": 10.67, "lowest_sound_speed_in_any_direction_in_km/s": 5.36, "acoustic_impedance_of_a_polycrystal_in_MRayl": 51.8, "Debye_temperature_from_the_elastic_constants_in_K": 986, "least_lattice_thermal_conductivity_at_300_K_by_Cahill's_model_in_W/(m_K)": 1.85, "lattice_thermal_conductivity_at_300_K_by_Slack's_formula_in_W/(m_K)": null}, "notes_on_the_results": {"notes": ["Sound, from the elastic constants by VASP's rVV10: in a polycrystal 9.82 km/s lengthwise and 5.96 in shear, from a bulk modulus of 259 GPa, a shear modulus of 187 GPa and a density of 5.27 g/cm³. Its acoustic impedance is 51.8 MRayl.", "The three waves' speeds in km/s are 10.67, 6.62 and 5.36 along a; 9.04, 5.36 and 5.36 along c. Over all directions they range from 5.36 to 10.67.", "Debye temperature: 986 K, from a mean speed of 6.55 km/s, which is over the single crystal's directions and weights the slowest waves most.", "Cahill's model gives 1.85 W/(m K) at 300 K for the conductivity that its lattice would have as a glass, which is roughly the least that it could have.", "In rVV10 it is a metal, whose electrons carry and scatter heat, so Slack's estimate is left out."]}, "run_times": {"this_calculation": ["The learned potential PET-OMat, finite-difference Hessian to precondition DFT's relaxation, 7 runs (6 atoms): 10 to 13 s each on 4 vCPUs (Intel Xeon), summing to 81 s.", "VASP, rVV10 relaxation in a fixed cell for the elastic constants, 7 runs (6 atoms, 6,578 k-points, spin-polarised): from 9.2 min (2 steps) to 40 min (3 steps) on 16 vCPUs, summing to 3.6 h.", "Together these used 57 vCPU-hours."]}}